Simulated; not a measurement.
{"formula": "YFe2Si3", "space_group": "Cmcm", "property": "plasma frequency and Fermi velocity", "method": {"name": "r²SCAN", "program": "The DFT code and BoltzTraP2 26.3.1", "known_error": "In our tests on 28 metals, its plasma frequencies missed the measured ones by 13% in the median and were mostly too high, most of all in the magnets Fe and FeSn, at 1.7 and 2.6 times the measured."}, "notes": ["BoltzTraP2 interpolated the bands from 200 irreducible k-points. The sums over the Fermi surface are at 300 K, without spin–orbit coupling. The plasma frequency is Drude's, unscreened. All electrons are taken to have one mean free path λ, which isn't calculated. Correlations that make electrons heavier are left out.", "These are the figures of the magnetic order that is given, and can change much with that order.", "The remaining notes are on the crystal's structure and ground state.", "r²SCAN puts the magnetic metals Cr, Fe and Co too low in energy beside many of their compounds, so one that has been made can seem unstable, most of all where that element is among its competing phases.", "r²SCAN can give a metal moments that are too large, or that the real one lacks, and can choose the wrong order."], "values": {"plasma_frequency_eV": 2.67, "rms_fermi_velocity_1e5_m_per_s": 2.84, "resistivity_times_mean_free_path_1e-16_ohm_m2": 20.6, "lowest_plasma_frequency_eV": 2.4, "highest_plasma_frequency_eV": 2.92, "resistivity_times_mean_free_path_along_best_axis_1e-16_ohm_m2": 18.3, "resistivity_times_mean_free_path_along_worst_axis_1e-16_ohm_m2": 26.7}, "structure": {"cell": {"a": 9.495, "b": 7.397, "c": 4.943}, "sites": [["Y", "4c", 0, 0.1669, 0.25], ["Fe", "8e", 0.2983, 0, 0], ["Si", "4c", 0, 0.569, 0.25], ["Si", "8g", 0.1868, 0.7827, 0.25]], "relaxed_in": "r²SCAN", "starting_structure": "a calculated one from the Alexandria database"}, "ground_state": {"method": "r²SCAN", "program": "dft", "energy_above_hull_meV_per_atom": 61, "magnetic_order": "antiferromagnetic"}, "notes_on_the_results": {"notes": ["The plasma frequency is 2.92 eV along a, 2.67 along c and 2.40 along b, with a root mean square of 2.67. On their own k-mesh, these sums have 0.49 states per eV and atom at the Fermi level.", "The resistivity times λ is 18.3 × 10⁻¹⁶ Ω m² along a, 18.8 along c and 26.7 along b, with a harmonic mean of 20.6."]}, "run_times": {"this_property": ["r²SCAN single point with band energies, 3 runs (12 atoms, 490 k-points, spin-polarised): from 29 s (bands at 200 k-points) to 1.9 min (bands at 320 k-points) on 16 vCPUs, summing to 3.1 min.", "BoltzTraP2, band interpolation and Boltzmann transport, 2 runs (12 atoms, 12 bands): 4 s (84 irreducible k-points) and 4 s (200 irreducible k-points) on 4 vCPUs (AMD EPYC).", "Together these used 51 vCPU-minutes."]}}